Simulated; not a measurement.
{"formula": "MnCuSb2", "space_group": "P-3m1", "property": "magnetocrystalline anisotropy and orbital moments", "method": {"name": "r²SCAN with spin–orbit coupling, in the projected form, by second variation, summed by tetrahedra", "program": "dft", "known_error": "On 20 ferromagnetic metals in our tests, given their measured structures and orders, it had the measured easy direction for 16 and the anisotropy constant within a factor of two for 10, but another order can reverse its sign. r²SCAN has no unique form for spins that can tilt. On 60 random magnets with small cells, in the DFT code but with smearing, older PAW data and coarser k-meshes, the spin–orbit part in its multicollinear form, which we trust less, differed from the projected form's by a median of 21%, and had the other sign for 6. In the projected form, second variation came within 10% of self-consistent runs for 56 of the 58 of those that had both."}, "notes": ["The anisotropy is for 0 K, and includes the dipolar energy. We haven't tested the orbital moments against measurements.", "The remaining notes are on the crystal's structure and ground state.", "r²SCAN can give a metal moments that are too large, or that the real one lacks, and can choose the wrong order."], "structure": {"cell": {"a": 4.136, "c": 5.46}, "sites": [["Mn", "1a", 0, 0, 0], ["Cu", "1b", 0, 0, 0.5], ["Sb", "2d", "1/3", "2/3", 0.248]], "relaxed_in": "r²SCAN", "starting_structure": "a calculated one, made by putting other elements into a structure from the Materials Project or the Crystallography Open Database and relaxing it with the learned potential PET-OMat"}, "values": {"anisotropy_constant_MJ_per_m3": 0.32, "anisotropy_energy_meV_per_magnetic_atom": 0.16, "easy_axis": "c", "direction_is_clear_of_the_k_point_error": true, "orbital_moments_μB": {"spins along c": {"Mn": 0.036, "Sb": 0.008}, "spins along a": {"Mn": 0.037, "Sb": 0.005}}}, "ground_state": {"method": "r²SCAN", "program": "dft", "energy_above_hull_meV_per_atom": 45, "magnetic_order": "antiferromagnetic"}, "notes_on_the_results": {"notes": ["In the calculated order, spins are parallel out to 4.14 Å, and opposed in all of the Mn–Mn pairs at 5.46 Å and in all at 6.85 Å. The real crystal's pattern can be another.", "Spin–orbit coupling is added to the collinear state by second variation. In r²SCAN the spin moments within atomic spheres are Mn ±3.66, Sb ±0.10 μB.", "The easy axis is c. Spins at right angles to it, along a, cost 0.161 meV per magnetic atom more, so K = 0.319 MJ/m³, to within about 0.095 from the k-points and how they are summed.", "In meV per magnetic atom, the energy along a less that along c is made of +0.225 from spin–orbit coupling in second variation with smearing, +0.012 from removing the smearing and −0.077 from the dipolar fields between the atoms (without a sample's shape). Half the change in each element's spin–orbit energy is Mn +0.069, Cu +0.069, Sb +0.128. That splits what two elements cause together equally between them, and would add up to the first part if second order were exact.", "Orbital moments are means over a site's atoms, projected on orthogonalised (Löwdin) atomic orbitals, in second variation, and positive where parallel to the atom's spin.", "The dipolar part is summed over the spin density of the run without spin–orbit coupling. It leaves out each atom's field on itself, taking an atom to be all the points that lie nearest to it. With touching spheres as the atoms, it would be −0.079 meV per magnetic atom, in place of −0.077.", "In its projected form, r²SCAN sees the spin density only along the direction that is being tested, so a tilt of the spins away from that direction has no exchange field.", "The finest k-mesh has 6,561 points. The directions' energies are summed on it by tetrahedra, which have no smearing but converge more slowly with the k-mesh. The density, the spin and orbital moments and the elements' shares have a Gaussian smearing of 0.1 eV. The PAW data and the cutoff, of 528 eV, are the defaults of the DFT code."]}, "run_times": {"this_property": ["r²SCAN single point (8 atoms, 243 k-points, spin-polarised): 30 s on 4 vCPUs (Intel Xeon).", "NumPy and SciPy, dipolar sum over the spin density: 7 s on 4 vCPUs (Intel Xeon).", "r²SCAN single point with force-theorem magnetic anisotropy, continued from the converged state, 2 runs (8 atoms, 243 k-points, spin-polarised): 3.9 min (1,944-point k-mesh for the non-self-consistent bands) and 8.5 min (6,561-point k-mesh for the non-self-consistent bands) on 4 vCPUs (Intel Xeon).", "Together these used 52 vCPU-minutes."]}}